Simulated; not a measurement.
{"formula": "Ni3Ge", "space_group": "Pm-3m", "property": "dilute substitutional solute", "of": {"solute": "P"}, "method": {"name": "r²SCAN supercell, relaxed in a fixed cell and corrected for its strain", "program": "dft", "known_error": "In pure non-magnetic metals, plain r²SCAN missed 22 measured heats of solution by 0.13 eV on average and up to 0.5, 32 changes of volume by 0.6 Å³ and up to 3.8, with transition metals' the worst, and 18 bindings with a vacancy by 0.07 eV and up to 0.2, and all three heats at saturation were 0.3 to 0.7 eV too high; no compound was checked."}, "notes": ["One atom of P took the place of one of Ge or Ni in a supercell of 64 atoms that repeats every 10.0 Å, and the atoms were relaxed in the fixed cell. Each of two unlike sites was calculated.", "No site between the atoms was calculated. Each relaxation kept its starting symmetry, so a lower form with less would have been missed. Zero-point motion and the entropy of vibrations are left out."], "caution": "The crystal's structure or ground state is in some doubt; see the notes after the results.", "values": {"replaces": "Ge", "heat_of_solution_from_its_element_eV": -1.03, "chemical_potential_of_the_replaced_atom_for_that_heat_from_its_element_eV": -0.98, "heat_of_solution_at_saturation_eV": 0.75, "change_of_volume_Å3_per_solute_atom": -2.9}, "structure": {"cell": {"a": 3.533}, "sites": [["Ni", "3c", 0, 0.5, 0.5], ["Ge", "1a", 0, 0, 0]], "relaxed_in": "r²SCAN", "starting_structure": "a calculated one from the Materials Project"}, "ground_state": {"method": "r²SCAN", "program": "dft", "energy_above_hull_meV_per_atom": 0, "magnetic_order": "none"}, "notes_on_the_results": {"notes": ["Its heat of solution on Ge is −1.03 eV, counted from black P (space group Cmce; measured enthalpies usually start from red P or else from white P, which lies higher), so dissolving it gives off heat. That is for the growth of the host that favours the solute most, with a chemical potential, counted from the element at 0 K, of −0.98 eV for Ge, in equilibrium with elemental Ni. It would be 0.68 eV on Ni, in the growth that favours each. So those differences aren't site preferences. In a growth in which the host is poorest in Ge, the P prefers the site of Ge to that of Ni by 1.90 eV. In a growth in which the host is poorest in Ni, the P prefers the site of Ge to that of Ni by 1.12 eV. At saturation the heat on Ge is 0.75 eV, with chemical potentials, counted from the elements at 0 K, of −1.78 eV for P and −0.98 eV for Ge, in equilibrium with elemental Ni and solid Ni₅GeP from Alexandria. That heat depends on how stable solid Ni₅GeP really is, for which only a predicted structure was used. The higher that is, the less dissolves.", "Relaxing moves the nearest atoms: 12 Ni by 0.03 Å inwards on average. By the cell's stress and the host's bulk modulus, each atom of P would shrink the crystal by 2.9 Å³, or 27% of a mean atom's volume. No moment was put on the solute.", "The remaining notes are on the crystal's structure and ground state.", "Learned potentials relaxed some other structures of this formula and put them higher, and DFT didn't calculate them, so one may still be lower."]}, "run_times": {"this_property": ["Choice of a supercell: 2 s on 16 vCPUs (AMD EPYC).", "r²SCAN single point, 3 runs (4 atoms, 3,456 k-points): 6 to 10 s each on 4 vCPUs (AMD EPYC), summing to 23 s.", "r²SCAN single point, 4 runs (64 atoms): from 41 s (3×3×3 k-mesh, spin-polarised) to 89 s (6×6×6 k-mesh) on 16 vCPUs, summing to 3.9 min.", "r²SCAN relaxation in a fixed cell, 4 runs (64 atoms, 3×3×3 k-mesh): from 19 s (4 steps) to 34 s (5 steps) on 16 vCPUs (AMD EPYC), summing to 1.8 min.", "Together these used 93 vCPU-minutes.", "Its runs, timed or not, include those on the perfect crystal, but not any shared ones behind its elements' energies and its competing phases."]}}